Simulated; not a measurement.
{"formula": "Mg8Au2In3", "space_group": "Cmmm", "property": "plasma frequency and Fermi velocity", "method": {"name": "r²SCAN", "program": "The DFT code and BoltzTraP2 26.3.1", "known_error": "In our tests on 28 metals, its plasma frequencies missed the measured ones by 13% in the median and were mostly too high, most of all in the magnets Fe and FeSn, at 1.7 and 2.6 times the measured."}, "notes": ["BoltzTraP2 interpolated the bands from 840 irreducible k-points. The sums over the Fermi surface are at 300 K, without spin–orbit coupling. The plasma frequency is Drude's, unscreened. All electrons are taken to have one mean free path λ, which isn't calculated. Correlations that make electrons heavier are left out."], "values": {"plasma_frequency_eV": 5.21, "rms_fermi_velocity_1e5_m_per_s": 8.21, "resistivity_times_mean_free_path_1e-16_ohm_m2": 15.7, "lowest_plasma_frequency_eV": 4.75, "highest_plasma_frequency_eV": 5.71, "resistivity_times_mean_free_path_along_best_axis_1e-16_ohm_m2": 13.2, "resistivity_times_mean_free_path_along_worst_axis_1e-16_ohm_m2": 18.9}, "structure": {"cell": {"a": 9.168, "b": 14.512, "c": 4.498}, "sites": [["Mg", "4i", 0, 0.1302, 0], ["Mg", "4i", 0, 0.3461, 0], ["Mg", "8q", 0.2514, 0.1449, 0.5], ["Au", "4j", 0, 0.2416, 0.5], ["In", "2c", 0.5, 0, 0.5], ["In", "4g", 0.2572, 0, 0]], "relaxed_in": "r²SCAN", "starting_structure": "a calculated one from the Alexandria database"}, "ground_state": {"method": "r²SCAN", "program": "dft", "energy_above_hull_meV_per_atom": 41, "magnetic_order": "none"}, "notes_on_the_results": {"notes": ["The plasma frequency is 5.71 eV along c, 5.14 along a and 4.75 along b, with a root mean square of 5.21. On their own k-mesh, these sums have 0.35 states per eV and atom at the Fermi level.", "The resistivity times λ is 13.2 × 10⁻¹⁶ Ω m² along c, 16.0 along a and 18.9 along b, with a harmonic mean of 15.7."]}, "run_times": {"this_property": ["r²SCAN single point with band energies, 7 runs (13 atoms, 144 k-points): from 11 s (bands at 56 k-points) to 30 s (bands at 840 k-points) on 16 vCPUs (AMD EPYC), summing to 2.3 min.", "BoltzTraP2, band interpolation and Boltzmann transport, 4 runs (13 atoms, 8 bands): from 8 s (56 irreducible k-points) to 17 s (840 irreducible k-points) on 4 vCPUs (AMD EPYC), summing to 49 s.", "Together these used 40 vCPU-minutes."]}}